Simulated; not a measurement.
{"formula": "NdAlGe", "space_group": "I4_1md", "property": "sound speeds, the Debye temperature, and rough estimates of the thermal conductivity", "method": {"name": "Christoffel's equation for sound, starting from the crystal as relaxed in r²SCAN", "program": "dft", "run_in": "r²SCAN", "by_quantity": ["Debye temperature, longitudinal speed of sound, transverse speed of sound: r²SCAN, from the elastic constants"], "in_general": "The elastic constants, from strained cells in the ground state's own method, give the speeds and the Debye temperature. Cahill's model gives the conductivity of a glass, and Slack's formula a rough one for the crystal, with no scattering calculated and the anharmonicity guessed from Poisson's ratio. In our test on 51 measured crystals, with r²SCAN's elastic constants, Slack's was typically off by a factor of 2.6, either way. The ground state's own program gives the stresses. Our own scripts fit the elastic constants to them, and apply the published formulas.", "caveats": ["Our PAW files hold the 4f electrons of Nd in the core, as those of a trivalent ion, so its 4f moments and levels are left out unless a method treats that shell by name."]}, "structure": {"cell": {"a": 4.267, "c": 14.663}, "sites": [["Nd", "4a", 0, 0, 0], ["Al", "4a", 0, 0, 0.4159], ["Ge", "4a", 0, 0, 0.5822]], "relaxed_in": "r²SCAN", "starting_structure": "a calculated one from the Materials Project"}, "values": {"longitudinal_sound_speed_of_a_polycrystal_in_km/s": 5.14, "shear_sound_speed_of_a_polycrystal_in_km/s": 3.1, "Debye_mean_of_the_sound_speeds_in_km/s": 3.41, "highest_sound_speed_in_any_direction_in_km/s": 5.54, "lowest_sound_speed_in_any_direction_in_km/s": 2.65, "acoustic_impedance_of_a_polycrystal_in_MRayl": 31.2, "Debye_temperature_from_the_elastic_constants_in_K": 361, "least_lattice_thermal_conductivity_at_300_K_by_Cahill's_model_in_W/(m_K)": 0.73, "lattice_thermal_conductivity_at_300_K_by_Slack's_formula_in_W/(m_K)": null}, "notes_on_the_results": {"notes": ["Sound, from the elastic constants by the DFT code's r²SCAN: in a polycrystal 5.14 km/s lengthwise and 3.10 in shear, from a bulk modulus of 82.7 GPa, a shear modulus of 58.1 GPa and a density of 6.07 g/cm³. Its acoustic impedance is 31.2 MRayl.", "The three waves' speeds in km/s are 4.68, 3.43 and 3.20 along a; 5.54, 3.20 and 3.20 along c. Over all directions they range from 2.65 to 5.54.", "Debye temperature: 361 K, from a mean speed of 3.41 km/s, which is over the single crystal's directions and weights the slowest waves most.", "Cahill's model gives 0.73 W/(m K) at 300 K for the conductivity that its lattice would have as a glass, which is roughly the least that it could have.", "In r²SCAN it is a metal, whose electrons carry and scatter heat, so Slack's estimate is left out."]}, "run_times": {"this_calculation": ["r²SCAN relaxation in a fixed cell for the elastic constants, 4 runs (6 atoms, 16×16×16 k-mesh): from 59 s (3 steps) to 2.5 min (5 steps) on 16 vCPUs (AMD EPYC), summing to 7.0 min."]}}